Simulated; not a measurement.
{"formula": "AgIn2SbTe2", "space_group": "Cmc2_1", "property": "point defect", "of": {"defect": "Ag vacancy"}, "method": {"name": "r²SCAN+rVV10 supercell at one k-point, searched from several starting structures in PBEsol, corrected for its size, and set against HSE06's band edges", "program": "VASP 6.6.1, with our DFT code for the band edges and the permittivity, and pydefect 0.10.1 for the correction"}, "notes": ["Charges from +1 to −1 were calculated, in a supercell of 48 atoms whose images lie 10.9 Å apart. There, at one mean-value k-point, away from Γ, VASP relaxed eight defect structures with PBEsol, and then, with r²SCAN+rVV10, the best at each charge that the defect held. A relaxation stops, often at its first step in the second functional, once it is predicted to gain under 4 meV more in the first or 8 meV in the second, and that gain is counted. One that runs out of steps may have up to 50 meV left. The size correction (after Kumagai and Oba) uses a static permittivity of 13.1 to 16.0 by axis, from our DFT code's perturbation theory with r²SCAN. That functional gives this crystal a direct gap of only 0.37 eV, so the permittivity is a rough one, from a coarse k-mesh that avoids the points of high symmetry.", "Only the nearest neighbours are listed, so longer bonds may be left out.", "The remaining notes are on the crystal's structure and ground state.", "r²SCAN+rVV10 puts Cu's and Ag's filled d levels too high, so such a compound's gap is typically 0.6 to 1.1 eV too narrow, and can close."], "caution": "Some of these results are doubtful; see the notes after them.", "structure": {"cell": {"a": 13.727, "b": 7.895, "c": 7.571}, "sites": [["Ag", "4a", 0, 0.1789, 0], ["In", "8b", 0.154, 0.3202, 0.4859], ["Sb", "4a", 0, 0.1376, 0.3532], ["Te", "8b", 0.168, 0.3369, 0.8666]], "relaxed_in": "r²SCAN+rVV10", "starting_structure": "a calculated one from the Alexandria database"}, "values": {"host_band_gap_eV": 0.47, "stable_charges": [0, -1], "transition_levels": [{"charges": "0/-1", "above_valence_band_eV": 0.07, "below_conduction_band_eV": 0.4, "kind": "shallow acceptor"}], "formation_energy_with_fermi_level_at_valence_band_top_eV": {"+1": 0.74, "0": 0.48, "-1": 0.54}, "formation_energy_with_fermi_level_in_mid_gap_eV": 0.31, "growth_for_these_energies": {"favours_the_defect": "most", "chemical_potentials_from_elements_at_0_K_eV": {"Ag": 0.0}, "in_equilibrium_with": ["the phases into which the crystal would decompose, in its place", "elemental Ag"]}}, "ground_state": {"method": "r²SCAN+rVV10", "program": "our DFT code", "energy_above_hull_meV_per_atom": 85, "magnetic_order": "none"}, "notes_on_the_results": {"notes": ["Aligned by the mean electrostatic potential, HSE06's valence-band top lies 0.17 eV below r²SCAN+rVV10's, and its conduction-band bottom 0.07 eV above r²SCAN+rVV10's, whose gap is 0.23 eV with the supercell's settings. These values leave out spin–orbit coupling, which narrows the ground state's gap by 0.08 eV. Unless it is said below, a deep level stays put while those edges move, so its depth changes by that edge's shift.", "The level (0/−1) is shallow: no deeper state of its hole was found by a search that began in PBEsol, and a hydrogen-like model with a calculated band mass of 1 free-electron masses binds it by roughly 0.068 eV. No positive state was found to be stable in the gap (though the crossing (+1/−1) lies only 0.10 eV inside the valence band).", "At a charge of −1, its 2 nearest Sb (at first 2.69 to 2.73 Å away) move about 0.4 Å inwards, and its 2 nearest Te (at first 2.81 Å away) move about 0.2 Å inwards.", "At a charge of +1 it or the atoms near it can rearrange, but the best such structure that was found misses being stable by 0.27 eV where it comes nearest: one Sb atom nearby moves 1.2 Å towards the site, and then has 2 In at 2.90 Å and 1 Sb at 3.05 Å.", "These energies put the crystal 85 meV per atom above its competing phases of other formulas, so it is taken as level with them, which narrows the chemical potentials' range or fixes them.", "No growth is in equilibrium with so unstable a crystal. Its own atoms' chemical potentials are on average 0.08 eV higher than those that are used, and one element's may be many times that, which would shift the formation energies, but not the levels."], "on_the_method": {"known_error": "This sort of defect wasn't checked systematically, but donors' levels deeper than 0.1 eV were 0.4 eV from measured ones on average, and anion vacancies' 0.6 eV; formation energies were 0.5 eV off for Schottky and Frenkel pairs, nearly all in halides, and a like calculation of neutral oxygen vacancies was 0.8 eV off."}}, "run_times": {"this_property": ["Our DFT code, r²SCAN single point, 2 runs (12 atoms): 17 s (3×3×3 k-mesh) and 32 s (96 k-points) on 4 vCPUs (AMD EPYC).", "Our DFT code, r²SCAN single point with band energies (12 atoms, 72 k-points, bands at 76 k-points): 24 s on 16 vCPUs (AMD EPYC).", "Our DFT code, r²SCAN single point with band energies, 5 runs (12 atoms, 72 k-points): from 34 s (bands at 7 k-points) to 37 s (bands at 10 k-points) on 4 vCPUs (AMD EPYC), summing to 2.9 min.", "Our DFT code, HSE06 single point with band energies, 2 runs (12 atoms, 36 k-points): 3.8 min (bands at 4 k-points) and 5.8 min (bands at 3 k-points) on 16 vCPUs (Intel Xeon).", "Our DFT code, HSE06 single point (12 atoms, 36 k-points): 4.2 min on 16 vCPUs (Intel Xeon).", "Our DFT code, r²SCAN single point with band energies (12 atoms, 60 k-points, bands at 4 k-points): 22 s on 4 vCPUs (Intel Xeon).", "Our DFT code, r²SCAN DFPT permittivity and Born charges with their ground state (12 atoms, 3×3×3 k-mesh): 3.1 min on 16 vCPUs (AMD EPYC).", "Our DFT code, r²SCAN DFPT Γ-point phonons with their ground state (12 atoms, 3×3×3 k-mesh): 54 min on 16 vCPUs (Intel Xeon).", "pydefect, finite-size charge corrections, 7 runs: 2 to 4 s each on 4 vCPUs (Intel Xeon), summing to 18 s.", "Its runs, timed or not, include those on the perfect crystal, and any on an element, but not those behind its hull of competing phases."]}}